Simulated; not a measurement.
{"material": "amorphous Hf₈₅Zr₁₅ oxide", "family": "amorphous high-κ oxides", "design": {"base": "Hf", "second": "Zr", "second_percent": 15, "third": null, "third_percent": 0, "fourth": null, "fourth_percent": 0, "nitrogen": 0}, "nominal_atomic_percent": {"Hf": 28.33, "O": 66.67, "Zr": 5.0}, "method": "One cell of this glass, which learned potentials quenched from the melt and DFT then relaxed. One cell's values scatter about the glass's. Springs kept the hot anions from pairing. So fast a quench leaves more disorder than a real glass has, and the composition may really crystallise or unmix. VASP then calculated the cells in r²SCAN+rVV10 at one k-point, without spin. A cell counts as relaxed if no force is over 0.15 eV/Å. A learned potential proposes how the ions follow a strain or a field, and directions in which it slides are pinned. That can leave one cell's modulus a fifth too high. The moduli are Voigt's averages, an upper bound. Neighbours are counted within 1.32 times the cation's usual distance to its three nearest anions, and their means are over the cations. The mean bond length averages each kind of bond's median. The formation energy is from the elements' crystals and molecules, whose runs had their own cutoff and k-meshes, with no correction. The electrons' responses are plain r²SCAN's. The spectrum is of independent electrons on a finer mesh, with the empty bands raised by HSE06's shift. Tauc's line is fitted where α is 30,000 to 200,000 per cm, and no gap is given where it ends well below the cells' lowest transitions. The index is at 633 nm, from ε∞ in a finite field, with that spectrum's dispersion.", "check_against_measurements": {"summary": "Against measurements on dense films and bulk glasses of oxides and oxynitrides, this method's mean error, and its root-mean-square error in a change, were: density 1% low and 5% (45 cases); Young's modulus 18% low and 21% (29 cases); index 1% high and 3% (34 cases); dielectric constant κ 3% low and 37% (76 cases); Tauc gap 13% low and 23% (31 cases, and 1 with no value). Over amorphous materials of all sorts, they were 1% high and 2% for 50 bond lengths, and 1% high and 13% for 53 coordination numbers. No formation energy or thermal conductivity was compared.", "properties": {"density": {"bar": "met", "least_change_taken_as_resolved": "12%"}, "Young's modulus": {"bar": "missed, with an error in a change of 21% (23% among films), against a bar of 11% and 64% for predicting no change", "least_change_taken_as_resolved": "26%"}, "refractive index": {"bar": "missed, with an error in a change of 4.1% among films, against a bar of 3.5% and 19% for predicting no change", "least_change_taken_as_resolved": "7%"}, "dielectric constant κ": {"bar": "missed, with an error in a change of 37% (45% among films), against a bar of 15% and 90% for predicting no change", "least_change_taken_as_resolved": "57%"}, "Tauc gap": {"bar": "missed, with an error in a change of 23%, against a bar of 9% and 39% for predicting no change", "least_change_taken_as_resolved": "26%"}, "mean bond length": {"bar": "missed, with an error in a change of 2.7% among films, against a bar of 2% and 22% for predicting no change", "least_change_taken_as_resolved": "4%"}, "mean coordination number": {"bar": "missed, with an error in a change of 13% (15% among films), against a bar of 10% and 69% for predicting no change", "least_change_taken_as_resolved": "17%"}}}, "atoms_in_the_cell": {"Hf": 28, "O": 66, "Zr": 5}, "density_g_per_cm3": 9.262, "youngs_modulus_gpa": 150.739, "mean_coordination": 6.818, "mean_bond_length_angstrom": 2.129, "formation_energy_ev_per_atom": -3.737, "bulk_modulus_gpa": 127.62, "shear_modulus_gpa": 57.837, "failures": [], "structure_from_the_learned_potential": {"cubic_cell_side_angstrom": 10.571, "positions_angstrom": {"Hf": [[10.084, 0.12, 5.212], [4.717, 1.664, 3.382], [1.267, 2.428, 3.602], [3.505, 5.676, 3.652], [7.929, 9.663, 8.636], [2.824, 0.101, 5.718], [7.954, 9.437, 2.241], [1.479, 8.165, 10.203], [4.766, 8.831, 3.62], [0.988, 0.506, 8.391], [6.423, 4.244, 5.333], [4.534, 8.868, 8.948], [4.92, 7.042, 0.992], [2.848, 0.319, 0.765], [0.532, 5.444, 5.367], [3.029, 3.436, 6.444], [6.717, 0.015, 5.638], [10.432, 8.102, 7.325], [8.149, 5.746, 2.949], [8.568, 2.237, 8.111], [0.825, 4.851, 9.029], [5.793, 0.978, 0.174], [3.142, 7.467, 6.261], [9.898, 1.803, 0.482], [8.612, 5.46, 7.784], [8.137, 6.895, 10.56], [5.327, 5.401, 8.416], [7.399, 7.622, 5.98]], "O": [[7.007, 6.115, 4.557], [4.253, 5.29, 1.812], [6.751, 8.802, 4.44], [9.251, 6.652, 6.135], [6.808, 2.416, 9.6], [1.156, 1.261, 10.305], [9.854, 1.975, 4.25], [6.57, 0.533, 2.146], [6.701, 5.952, 6.954], [4.184, 6.92, 7.886], [3.309, 1.99, 4.826], [10.248, 9.025, 3.944], [1.508, 9.502, 1.359], [8.21, 0.127, 4.251], [9.68, 6.006, 9.477], [9.122, 5.184, 1.195], [6.126, 10.268, 9.194], [1.133, 7.287, 6.037], [3.564, 7.578, 2.517], [1.477, 6.429, 3.607], [1.713, 4.587, 0.276], [7.516, 3.876, 3.552], [8.075, 8.959, 0.109], [3.984, 1.822, 10.384], [2.734, 5.406, 5.711], [6.006, 8.39, 2.053], [4.719, 4.13, 4.284], [1.335, 0.493, 4.317], [4.547, 7.105, 4.876], [6.409, 1.962, 4.681], [0.766, 7.103, 1.219], [0.005, 9.242, 9.015], [9.255, 0.402, 1.834], [8.897, 9.314, 6.482], [2.431, 4.063, 8.194], [8.14, 2.637, 1.235], [3.404, 7.578, 10.294], [2.825, 1.982, 2.115], [9.92, 5.168, 3.743], [7.934, 3.708, 6.834], [4.816, 10.532, 4.975], [8.621, 7.55, 2.136], [2.452, 1.432, 7.249], [3.948, 10.494, 2.649], [1.267, 6.916, 8.602], [3.63, 9.287, 7.096], [6.733, 5.885, 1.293], [4.529, 9.881, 0.272], [7.448, 0.815, 7.278], [4.851, 4.482, 10.122], [1.232, 3.504, 5.303], [2.216, 4.216, 2.86], [5.946, 7.359, 9.768], [7.273, 5.141, 9.362], [4.982, 3.968, 6.964], [5.419, 2.786, 1.681], [6.365, 8.985, 7.076], [8.986, 0.708, 9.484], [10.124, 1.331, 7.108], [0.17, 2.958, 1.947], [10.463, 4.773, 7.207], [9.886, 3.251, 9.398], [2.74, 8.873, 4.603], [8.357, 7.634, 8.312], [2.518, 9.837, 9.369], [0.966, 9.804, 6.631]], "Zr": [[3.442, 3.621, 0.899], [1.313, 8.426, 3.08], [6.811, 3.918, 0.453], [8.124, 1.952, 3.181], [0.526, 5.199, 1.932]]}}, "structure_relaxed_by_dft": {"cubic_cell_side_angstrom": 10.529, "positions_angstrom": {"Hf": [[10.023, 0.161, 5.239], [4.725, 1.692, 3.379], [1.269, 2.409, 3.593], [3.465, 5.665, 3.625], [7.908, 9.625, 8.633], [2.799, 0.089, 5.692], [8.027, 9.384, 2.4], [1.475, 8.128, 10.154], [4.756, 8.806, 3.607], [0.966, 0.505, 8.372], [6.389, 4.197, 5.314], [4.545, 8.842, 8.89], [4.899, 7.058, 0.991], [2.882, 0.3, 0.76], [0.494, 5.437, 5.325], [3.023, 3.413, 6.392], [6.676, 0.02, 5.65], [10.389, 8.06, 7.295], [8.061, 5.743, 2.921], [8.486, 2.252, 8.107], [0.874, 4.86, 8.96], [5.847, 0.959, 0.22], [3.103, 7.425, 6.258], [9.88, 1.777, 0.48], [8.596, 5.43, 7.777], [8.091, 6.914, 10.51], [5.303, 5.356, 8.386], [7.354, 7.576, 5.987]], "O": [[6.977, 6.078, 4.555], [4.211, 5.286, 1.791], [6.769, 8.782, 4.437], [9.209, 6.605, 6.113], [6.816, 2.41, 9.526], [1.19, 1.282, 10.263], [9.82, 2.0, 4.28], [6.579, 0.509, 2.237], [6.678, 5.9, 6.944], [4.199, 6.897, 7.852], [3.257, 1.967, 4.789], [10.045, 9.002, 3.803], [1.512, 9.458, 1.349], [8.175, 0.177, 4.284], [9.7, 6.057, 9.44], [8.981, 5.068, 1.154], [6.102, 10.264, 9.145], [1.086, 7.292, 5.94], [3.538, 7.575, 2.504], [1.449, 6.403, 3.571], [1.674, 4.527, 0.269], [7.421, 3.864, 3.436], [8.027, 8.969, 0.113], [4.037, 1.779, 10.366], [2.699, 5.399, 5.688], [6.03, 8.322, 2.104], [4.657, 4.085, 4.264], [1.294, 0.448, 4.283], [4.528, 7.086, 4.868], [6.377, 1.999, 4.72], [0.747, 7.062, 1.193], [0.008, 9.185, 8.996], [9.274, 0.398, 1.858], [8.848, 9.262, 6.452], [2.508, 4.089, 8.169], [8.048, 2.486, 1.164], [3.39, 7.54, 10.23], [2.784, 1.97, 2.091], [9.836, 5.164, 3.707], [7.926, 3.692, 6.77], [4.79, 10.492, 4.967], [8.619, 7.492, 2.053], [2.425, 1.44, 7.215], [3.952, 10.479, 2.634], [1.346, 6.907, 8.484], [3.597, 9.257, 7.067], [6.671, 5.883, 1.284], [4.57, 9.785, 0.305], [7.43, 0.798, 7.271], [4.862, 4.433, 10.091], [1.228, 3.501, 5.279], [2.179, 4.199, 2.84], [5.949, 7.34, 9.731], [7.258, 5.124, 9.329], [4.98, 3.931, 6.916], [5.407, 2.762, 1.681], [6.305, 8.943, 7.067], [9.024, 0.7, 9.43], [10.074, 1.32, 7.073], [0.1, 2.946, 1.974], [10.447, 4.755, 7.177], [9.838, 3.276, 9.342], [2.708, 8.824, 4.585], [8.302, 7.593, 8.261], [2.525, 9.808, 9.339], [0.955, 9.762, 6.611]], "Zr": [[3.437, 3.602, 0.877], [1.26, 8.409, 3.069], [6.841, 3.926, 0.476], [8.121, 1.961, 3.162], [0.48, 5.155, 1.904]]}}, "run_times": ["melt and quench on the learned potential PET-MAD-S 1.6 (with VASP's single points, to correct its pressure), 6 runs (99 atoms): 6,443 to 7,162 s each on 4 vCPUs (AMD EPYC).", "r²SCAN+rVV10 relaxation in VASP, 6 runs (99 atoms): 318 to 1,533 s each on 16 vCPUs (AMD EPYC).", "r²SCAN response to a field in VASP, 4 runs (99 atoms): 1,031 to 1,986 s each on 16 vCPUs (AMD EPYC, Intel Xeon).", "r²SCAN+rVV10 force constants in VASP, 4 runs (99 atoms): 448 to 720 s each on 16 vCPUs (AMD EPYC).", "r²SCAN+rVV10 elastic constants in VASP, 6 runs (99 atoms): 790 to 2,136 s each on 16 vCPUs (AMD EPYC, Intel Xeon).", "HSE06 levels in VASP, 4 runs (99 atoms): 185 to 376 s each on 16 vCPUs (AMD EPYC).", "r²SCAN optical spectrum in VASP, 4 runs (99 atoms): 508 to 1,411 s each on 16 vCPUs (AMD EPYC)."]}